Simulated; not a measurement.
{"formula": "BaNi2In9", "space_group": "P6/mmm", "property": "optical response and colour of a metal", "method": {"name": "r²SCAN", "program": "dft", "known_error": "In our tests on 21 metals, its reflectance near 633 nm missed the measured one by 4 percentage points in the median, but by 19 to 28 in copper, TiN and AuAl₂, and in an earlier test by 38 in VN."}, "notes": ["The spectrum is that of independent particles, without local fields or spin–orbit coupling. The free electrons' damping isn't calculated, but taken as 0.1 eV. The transitions between bands are smeared by 0.1 eV, and their lifetimes, which would smooth peaks and dips, are left out.", "A reflectance is a flat surface's at normal incidence, and the colour is that of its mirror reflection in daylight. They and ε are means over polarisations. The film is free-standing and has that mean ε, and the sunlight is AM1.5G. The sphere is far smaller than the wavelength, and a value for a range is a mean over photon energy.", "The lowest plasmon is taken as the first energy at which ε₁ rises through zero with an ε₂ under 2, or under 5 if that zero is sharp. The strongest peak of energy loss can lie far higher. Over 8 eV ε₁ often grazes zero, so the plasmon can be many eV wide, and another zero could have counted. Its energy hasn't been tested against measurement."], "structure": {"cell": {"a": 8.74, "c": 4.364}, "sites": [["Ba", "1a", 0, 0, 0], ["Ni", "2c", "1/3", "2/3", 0], ["In", "3f", 0.5, 0, 0], ["In", "6m", 0.2094, 0.4188, 0.5]], "relaxed_in": "r²SCAN", "starting_structure": "a calculated one, made by putting other elements into a structure from the Materials Project or the Crystallography Open Database and relaxing it with the learned potential PET-OMat"}, "values": {"unscreened_plasma_energy_of_free_electrons_eV": 3.99, "least_unscreened_plasma_energy_over_polarisations_eV": 3.91, "polarisation_of_plasmon_and_onset": "none, as they are those of the mean ε", "lowest_plasmon_eV": 11.38, "interband_onset_eV": null, "reflectance_percent": {"450 nm": 65, "550 nm": 69, "633 nm": 70, "650 nm": 70}, "permittivity_at_633_nm": {"ε1": -14, "ε2": 26}, "interband_ε2": {"0.5 eV": 74, "0.75 eV": 62, "1 eV": 62, "1.25 eV": 59, "1.5 eV": 43, "2 eV": 25, "3 eV": 14, "5 eV": 4.6}, "plasmonic_quality_−ε1/ε2_at_633_nm": 0.55, "colour_CIELAB": {"L*": 86, "a*": 1, "b*": 3, "C*": 3}, "sunlight_absorbed_by_an_opaque_piece_percent": 30, "daylight_through_a_10_nm_film_percent": 18, "width_of_hyperbolic_range_eV": 0.0, "absorption_of_a_small_sphere_in_water_um2_per_um3": {"400 to 700 nm": 12, "700 to 1350 nm": 3.0}, "mean_interband_ε2_from_800_to_2500_nm": 60}, "ground_state": {"method": "r²SCAN", "program": "dft", "energy_above_hull_meV_per_atom": 46, "magnetic_order": "none"}, "notes_on_the_results": {"notes": ["The free electrons' plasma energy is 3.99 eV (3.9 across c and 4.1 along c). The mean ε₁ first rises through zero at 0.74 eV, but with an ε₂ of 66 that is too damped to count as a plasmon. The lowest zero that is sharp, or has little loss, is the plasmon at 11.38 eV.", "The mean ε₂ of the transitions between bands is already over 1 at 0.3 eV, the lowest energy that is looked at, so no onset is given. A clear window, in which it stays under 1 just above the plasmon, is looked for only where the plasmon lies under 5 eV.", "At 633 nm, by axis, ε is −21 + 25i across c and −1.2 + 29i along c. Depending on the polarisation, it reflects 75% across c and 60% along c, a contrast of 15 points.", "The absorption of a small sphere of it in water has no strong, clear peak between 0.5 and 5 eV, but rises to 89 μm² per μm³ by 5 eV. The sphere's plasmon needs ε₁ near −3.5 and a small ε₂.", "From 0.69 eV to 0.93 eV, ε₁ is negative for one polarisation and positive for another, and that is the widest of several such stretches. But to count as hyperbolic it has to be larger in size than ε₂ in both, and no such range is 0.05 eV wide. Within that stretch it comes nearest at 0.79 eV, where ε is 5.8 + 72i across c and −5.0 + 53i along c."]}, "run_times": {"this_property": ["r²SCAN single point with independent-particle optics (12 atoms, 250 k-points, 180 bands, k·p interpolation between the k-points): 2.3 min on 4 vCPUs (AMD EPYC)."]}}